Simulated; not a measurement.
{"formula": "La2Y3Mg2", "space_group": "Cmmm", "property": "magnetic ordering temperature, exchange couplings and magnons", "method": {"name": "r²SCAN linear response, with a classical Monte Carlo", "program": "The DFT code and UppASD 6.0.2"}, "notes": ["The spins are turned slightly, with all the electrons free to relax, and the energy is mapped on E = −Σ J e·e over pairs of unit vectors, so a positive J favours parallel spins.", "The model leaves out anisotropy, which can hold a collinear order against a small gain.", "The Curie–Weiss temperature is much rougher than an ordering temperature, and can have the wrong sign where couplings compete.", "A coupling's neighbours are the number of such pairs that an atom of its first site has, on average.", "An element's sites are numbered as they come in the structure.", "The remaining notes are on the crystal's structure and ground state.", "r²SCAN can give a metal moments that are too large, or that the real one lacks, and can choose the wrong order."], "caution": "Some of these results are doubtful; see the notes after them.", "structure": {"cell": {"a": 3.846, "b": 30.233, "c": 3.81}, "sites": [["La", "4i", 0, 0.2069, 0], ["Y", "2c", 0.5, 0, 0.5], ["Y", "4i", 0, 0.0767, 0], ["Mg", "4j", 0, 0.3633, 0.5]], "relaxed_in": "r²SCAN", "starting_structure": "a calculated one from the Alexandria database"}, "values": {"neel_temperature_K": null, "mean_field_temperature_K": null, "curie_weiss_temperature_K": 7.3, "model_keeps_the_order": false, "magnon_bandwidth_meV": null, "mean_spins_with_what_they_induce_μB": {"Y2": 0.71}, "chief_couplings": [{"pair": "Y2–Y2", "distance_Å": 3.81, "neighbours": 2, "spins": "parallel", "J_meV": 10.1}, {"pair": "Y2–Y2", "distance_Å": 3.85, "neighbours": 2, "spins": "parallel", "J_meV": 8.9}, {"pair": "Y2–Y2", "distance_Å": 4.64, "neighbours": 1, "spins": "opposed", "J_meV": -5.5}, {"pair": "Y2–Y2", "distance_Å": 6.0, "neighbours": 2, "spins": "opposed", "J_meV": -5.3}, {"pair": "Y2–Y2", "distance_Å": 6.03, "neighbours": 2, "spins": "opposed", "J_meV": -5.1}, {"pair": "Y2–Y2", "distance_Å": 7.13, "neighbours": 4, "spins": "opposed", "J_meV": -4.3}, {"pair": "Y2–Y2", "distance_Å": 11.31, "neighbours": 4, "spins": "opposed", "J_meV": 0.6}, {"pair": "Y2–Y2", "distance_Å": 11.96, "neighbours": 2, "spins": "opposed", "J_meV": 0.7}]}, "ground_state": {"method": "r²SCAN", "program": "dft", "energy_above_hull_meV_per_atom": 64, "magnetic_order": "antiferromagnetic"}, "notes_on_the_results": {"notes": ["In this calculation it is a metal.", "All of one atom's couplings add up to: Y2 +74.4 meV. In such a sum each counts as positive where it favours this order. The model fades them out between 12 and 24 Å, and each sum is of the faded ones, though the chief couplings are given whole. In the model, parallel spins lie 36 meV per spin above this order, with the structure held.", "Cooled in UppASD, the model ends in another collinear order, 7.0 meV per spin below this order. That gain is 15.8% of the cooled state's energy. In that state the Y2–Y2 pairs at 11.31 Å that are opposed in this order have a mean cosine of +1.00, and the Y2–Y2 pairs at 11.96 Å that are opposed in this order have a mean cosine of +1.00.", "In a classical Monte Carlo (UppASD) the cooled state orders at 278 K, against 342 K in mean field. Since that state isn't the collinear order that was calculated, neither of its temperatures is given as a value. Moments this small change their size as they turn, which the model leaves out, so the temperatures may be wrong by a factor of two or more.", "The response is on a k-mesh of 585 points, with a smearing of 0.1 eV.", "A metal's distant couplings converge slowly. In our test on 142 metals of up to 16 atoms, by the force theorem, a k-mesh 1.5 times as fine, with the couplings faded out by 36 Å, changed the mean-field temperature by a median 1%. It changed those stiffnesses and magnon speeds that we would give as values by a median 3%, and one in ten by over 14%, and it reversed the order's stability against small turns in 9 of the metals."]}, "run_times": {"this_property": ["r²SCAN single point (7 atoms, 70 k-points, spin-polarised, light settings): 28 s on 4 vCPUs (Intel Xeon).", "r²SCAN single point with exchange couplings (7 atoms, 585 k-points, spin-polarised): 26 min on 16 vCPUs (Intel Xeon).", "UppASD, classical Heisenberg Monte Carlo temperature scan with the model's ground state (2 spins and 533 couplings per cell, supercells of some thousands of spins): 5.7 min on 2 vCPUs (AMD EPYC).", "Together these used 7.2 vCPU-hours."]}}